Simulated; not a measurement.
{"formula": "ZnGeP2", "space_group": "I-42d", "property": "elastic stiffness", "method": {"name": "r²SCAN, from the stresses under strains of about 1% with the atoms relaxed, at 0 K", "program": "dft", "known_error": "In our tests of r²SCAN on semiconductors and insulators without moments, the bulk modulus was typically 6% from the measured one (167 crystals), and the shear modulus 4%, mostly too high (57)."}, "notes": ["The constants are the independent ones, in Voigt's notation, with x along a and y in the plane of a and b.", "The first three moduli are a polycrystal's, as Hill's means of Reuss's and Voigt's bounds, and they give the sound speeds and the Debye temperature. The hydrostatic bulk modulus is a single crystal's, in the limit of zero pressure. The minimum conductivity is Cahill's estimate of what vibrations alone would carry in the same solid fully disordered, at high temperature, and isn't the crystal's.", "An elastically stable crystal can still have unstable vibrations.", "The remaining notes are on the crystal's structure and ground state.", "The gap in r²SCAN is typically 20 to 30% too narrow, by our tests."], "caution": "The crystal's structure or ground state is in some doubt; see the notes after the results.", "structure": {"cell": {"a": 5.447, "c": 10.73}, "sites": [["Zn", "4a", 0, 0, 0], ["Ge", "4b", 0, 0, 0.5], ["P", "8d", 0.2542, 0.25, 0.125]], "relaxed_in": "r²SCAN", "starting_structure": "a measured one from the Crystallography Open Database"}, "values": {"bulk_modulus_GPa": 84.4, "shear_modulus_GPa": 55.4, "young_modulus_GPa": 136, "poisson_ratio": 0.23, "elastically_stable": true, "elastic_constants_GPa": {"C11": 136, "C12": 57.5, "C13": 59.6, "C33": 135, "C44": 71.3, "C66": 70.1}, "density_g_per_cm3": 4.17, "hydrostatic_bulk_modulus_GPa": 84.4, "bulk_modulus_bounds_GPa": [84.4, 84.4], "shear_modulus_bounds_GPa": [52.9, 57.9], "universal_anisotropy_index": 0.47, "bulk_over_shear_modulus": 1.52, "young_moduli_along_x_y_z_GPa": [100, 100, 98.7], "linear_compressibilities_along_x_y_z_per_TPa": [3.98, 3.98, 3.88], "longitudinal_sound_speed_km_per_s": 6.16, "transverse_sound_speed_km_per_s": 3.64, "mean_sound_speed_km_per_s": 4.04, "debye_temperature_K": 443, "minimum_lattice_thermal_conductivity_W_per_m_K": 1.0}, "measured": ["The measured bulk modulus is 79 GPa, at room temperature, by x-ray diffraction under pressure (Block et al., Physica A: Statistical Mechanics and its Applications, 1989).", "Crystals usually soften as they warm, so a modulus that is measured at room temperature tends to lie below the true one at 0 K.", "Measured: Debye temperature 428 K (tetragonal, single crystal).", "Measured: Debye temperature 420 K (chalcopyrite).", "Measured: Debye temperature 428 K (low-temperature limit, T to 0 K).", "Measured: density 4.04 g/cm³ (chalcopyrite, 298 K).", "Measured: density 4.17 g/cm³ (chalcopyrite)."], "ground_state": {"method": "r²SCAN", "program": "dft", "energy_above_hull_meV_per_atom": 0, "magnetic_order": "none"}, "notes_on_the_results": {"notes": ["The remaining notes are on the crystal's structure and ground state.", "Learned potentials relaxed some other structures of this formula and put them higher, and DFT didn't calculate them, so one may still be lower."]}, "run_times": {"this_property": ["r²SCAN relaxation in a fixed cell for the elastic constants, 2 runs (8 atoms, 147 k-points, 5 steps): 15 to 20 s each on 16 vCPUs (AMD EPYC).", "r²SCAN relaxation in a fixed cell for the elastic constants, 2 runs (8 atoms, 147 k-points, 5 steps): 29 to 31 s each on 4 vCPUs (AMD EPYC).", "Together these used 13 vCPU-minutes."]}}